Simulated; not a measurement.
{"material": "amorphous SiO₂/largely crystalline HfO₂ with an oxide layer of 75% Pb and 25% Sc", "family": "dipole layers between amorphous silica and largely crystalline hafnia", "design": {"dopant": "Sc", "codopant": "Pb", "share": 75}, "added_cations_1e14_per_cm2": {"Pb": 5.44, "Sc": 1.81}, "method": "Learned potentials made this structure. NEP89 quenched the two films, and PET-MAD relaxed them, and then, with every mass set to 25 u, melted the middle of the stack at 5000 K, held it at 3200 K for 4.5 ps, cooled it to 1400 K in 9 ps and then to 100 K, and relaxed it. r²SCAN at 500 eV (PAW, Γ point, dipole correction) then relaxed it for up to 12 steps, towards 0.12 eV/Å. Atoms tagged 0 stayed where the potentials put them, and those tagged 2 moved as one body. The undoped stacks' and crystalline oxides' values were calculated beforehand in the DFT code, with the same PAW files. A threshold shift is the vacuum step of a blank, which is the same stack with a layer of HfO₂, less this stack's.", "check_against_measurements": "This method missed its check: for six elements, differences between mean shifts were 0.32 V off, where 0.25 was allowed and predicting no change gives 0.44. That supports a large change's direction, and not its size. The other quantities are unchecked. No measured shift was compared for Pb. Measured with Sc alone, in other stacks: −0.05 V for a whole film of its oxide, with fixed charge taken out (Adachi et al., ECS Transactions 11(4), 157, 2007).", "limits": "There is no silicon channel, gate metal or fixed charge, and the layer was put at the interface by hand. The potentials have no explicit long-range electrostatics. PET-MAD's energies favour large dipoles more than r²SCAN's do, so it probably exaggerates differences between layers. The slab's free faces can set its gap. The melt's height is fixed by an assumed volume for each oxide, which the added thickness mostly repeats.", "note": "This is one small glass. Its step scatters from glass to glass by 0.6 to 1.2 V, depending on the layer, so only the mean of many is a prediction. A state's shares are as the DFT code divides it among the atoms, and another division would give other shares.", "zero_of_the_shifts": "The blank only adds HfO₂ to HfO₂, which should shift nothing, yet its vacuum step lies 0.26 ± 0.05 V from that of the stack with no layer, for an unknown cause. So the zero of these shifts is unsure by about that much, and those from the blank were mostly more negative than the measured ones.", "threshold_shift_of_all_cells_V": {"mean": -0.781, "standard_error": 0.069, "cells": 127, "mean_from_the_stack_with_no_layer": -0.507}, "r2SCAN": {"vacuum_step_hafnia_less_silica_eV": -0.423, "slab_gap_eV": 3.458, "highest_filled_state_shares": {"O": 0.76, "Si": 0.0, "Hf": 0.03, "Pb": 0.2, "Sc": 0.01}, "lowest_empty_state_shares": {"O": 0.39, "Si": 0.03, "Hf": 0.01, "Pb": 0.57, "Sc": 0.0}, "threshold_shift_V": -0.553, "largest_force_left_eV_per_angstrom": 0.1, "dopants": {"Pb": {"effective_coordination_number": 3.49, "oxygen_bond_angstrom": 2.342, "share_of_its_oxygens_on_Si": 0.35, "share_of_its_oxygens_on_Hf": 0.76}, "Sc": {"effective_coordination_number": 4.4, "oxygen_bond_angstrom": 2.018, "share_of_its_oxygens_on_Si": 0.12, "share_of_its_oxygens_on_Hf": 0.88}}, "Si_O_Si_bridges": 44, "oxygens_on_one_Si": 8, "O_O_bonds": 0}, "structure_from_the_learned_potentials": {"cell_angstrom": [10.5, 10.5, 30.0], "elements": "O O O O O O Si O Si Si Si O O O O O Si Si Si O O O O O O Si Si Si O O O Si O O O O Si O O O O Si O O O O Si Si O O Si Si O O Si O O O O O Si Si Si Si O O O Si O O O Si O O Hf O O Hf O Hf O O O Hf O Hf O O O O Hf O Hf Hf Hf Hf O O O O O O Hf O O O Hf O Hf O O O O Hf O O Hf Hf O O O Hf O O Hf O Hf O O O Hf Hf O O O Hf Hf O O O O Hf O O O Pb O O Pb Pb O O Pb O Pb Pb Sc Sc O O O", "tags": "10111001101101000101001001100010000101111001000010001111001111100101010121112212222122111221211121121122211112112222121221122112211122122111222111111111111111111", "positions_angstrom": [[7.817, 2.638, 10.033], [5.072, 6.774, 6.724], [6.25, 5.142, 9.24], [8.065, 4.354, 11.995], [1.113, 8.253, 12.205], [7.881, 7.636, 6.387], [1.552, 8.604, 6.73], [6.082, 0.424, 15.042], [4.678, 5.303, 9.762], [4.148, 9.952, 6.562], [8.205, 0.138, 11.942], [5.075, 6.774, 10.471], [2.979, 3.093, 6.632], [3.43, 2.315, 12.496], [3.766, 5.393, 8.454], [9.77, 1.144, 8.819], [4.413, 2.364, 6.863], [5.773, 9.906, 13.842], [8.202, 1.289, 9.223], [4.063, 4.252, 10.79], [1.189, 4.68, 8.213], [5.832, 3.13, 6.555], [1.826, 0.248, 12.364], [2.469, 7.542, 7.594], [9.342, 5.638, 5.666], [0.939, 6.683, 11.814], [3.368, 0.725, 12.118], [9.357, 4.074, 6.113], [6.7, 7.83, 8.579], [0.802, 9.751, 7.593], [1.097, 6.531, 10.184], [0.252, 5.694, 9.074], [4.373, 0.968, 6.015], [9.897, 6.681, 8.074], [2.63, 5.498, 6.131], [9.878, 6.255, 12.175], [3.447, 0.871, 9.016], [9.677, 10.048, 12.302], [0.66, 9.852, 10.166], [5.922, 2.819, 11.924], [1.903, 5.786, 12.689], [7.42, 2.819, 6.835], [1.883, 1.278, 8.833], [9.092, 6.609, 19.089], [0.444, 3.66, 6.025], [4.423, 2.023, 8.451], [1.805, 4.212, 6.757], [0.62, 0.262, 8.832], [7.05, 9.835, 12.734], [3.784, 10.035, 8.155], [9.432, 7.019, 6.534], [6.34, 7.835, 7.001], [4.412, 10.417, 13.04], [9.67, 4.85, 9.949], [6.559, 6.699, 9.718], [2.645, 9.084, 16.723], [8.34, 2.939, 5.427], [7.462, 1.465, 7.768], [5.611, 8.381, 14.325], [3.766, 0.553, 10.563], [4.483, 3.537, 12.192], [8.864, 5.499, 11.175], [2.766, 10.397, 17.63], [3.541, 6.37, 7.179], [8.438, 3.956, 7.511], [7.896, 0.094, 10.313], [2.795, 9.296, 5.857], [7.488, 2.888, 11.591], [5.598, 9.187, 6.437], [7.85, 6.694, 10.684], [0.24, 7.899, 5.99], [0.689, 9.745, 11.771], [7.755, 3.094, 22.555], [7.602, 8.507, 16.895], [2.616, 6.496, 20.364], [8.916, 8.433, 20.928], [7.754, 10.095, 22.556], [3.916, 1.34, 23.052], [9.033, 3.05, 19.005], [1.251, 6.59, 24.147], [7.799, 1.342, 24.512], [10.283, 6.592, 22.753], [10.282, 3.091, 22.755], [7.529, 3.102, 20.405], [2.546, 4.84, 24.523], [1.251, 3.09, 24.148], [6.572, 8.296, 19.99], [3.636, 3.298, 18.907], [6.372, 1.338, 20.675], [7.798, 4.842, 24.51], [6.506, 3.089, 24.142], [1.334, 0.214, 18.388], [9.168, 4.841, 23.04], [10.214, 4.791, 19.185], [2.348, 3.192, 20.505], [7.538, 10.146, 20.335], [0.105, 1.34, 24.568], [1.317, 8.32, 19.872], [10.256, 7.933, 17.177], [5.359, 1.339, 24.573], [4.038, 6.349, 18.914], [3.69, 1.373, 20.823], [1.252, 10.089, 24.148], [0.104, 4.841, 24.569], [2.505, 6.593, 22.566], [6.772, 6.026, 17.835], [8.515, 6.704, 16.921], [8.907, 4.798, 20.891], [4.948, 1.434, 19.136], [10.281, 10.09, 22.757], [6.238, 2.962, 18.703], [1.135, 4.88, 20.688], [5.029, 10.09, 22.76], [6.505, 6.589, 24.141], [2.546, 1.343, 24.524], [5.358, 8.339, 24.573], [2.392, 9.986, 20.498], [9.169, 1.34, 23.04], [8.918, 1.368, 20.904], [2.504, 3.094, 22.565], [7.756, 6.594, 22.555], [7.589, 6.617, 20.469], [6.426, 4.945, 20.346], [2.546, 8.342, 24.522], [3.918, 8.34, 23.05], [1.156, 1.328, 20.744], [5.317, 4.834, 18.528], [5.358, 4.84, 24.573], [7.798, 8.341, 24.51], [1.85, 3.133, 15.869], [10.318, 1.452, 19.314], [2.406, 4.268, 17.324], [0.104, 8.339, 24.57], [5.029, 3.09, 22.76], [3.717, 10.044, 18.974], [6.506, 10.089, 24.142], [9.169, 8.34, 23.04], [1.528, 5.908, 18.497], [1.061, 3.157, 18.743], [3.545, 8.324, 21.005], [5.03, 6.589, 22.758], [3.916, 4.84, 23.052], [2.504, 10.096, 22.566], [3.641, 4.807, 21.003], [8.419, 6.269, 15.023], [3.47, 6.39, 14.109], [1.927, 5.861, 15.846], [8.225, 1.703, 12.423], [6.996, 6.849, 13.507], [4.116, 2.44, 15.301], [3.696, 1.152, 17.186], [9.115, 10.287, 18.957], [0.083, 4.548, 14.999], [4.327, 4.419, 16.723], [5.486, 8.32, 17.882], [7.776, 0.173, 16.588], [1.599, 7.397, 17.074], [9.999, 8.475, 19.144], [4.569, 4.506, 13.455], [9.859, 5.024, 17.108], [6.394, 0.082, 18.49]]}, "structure_after_r2SCAN": {"cell_angstrom": [10.5, 10.5, 30.0], "elements": "O O O O O O Si O Si Si Si O O O O O Si Si Si O O O O O O Si Si Si O O O Si O O O O Si O O O O Si O O O O Si Si O O Si Si O O Si O O O O O Si Si Si Si O O O Si O O O Si O O Hf O O Hf O Hf O O O Hf O Hf O O O O Hf O Hf Hf Hf Hf O O O O O O Hf O O O Hf O Hf O O O O Hf O O Hf Hf O O O Hf O O Hf O Hf O O O Hf Hf O O O Hf Hf O O O O Hf O O O Pb O O Pb Pb O O Pb O Pb Pb Sc Sc O O O", "tags": "10111001101101000101001001100010000101111001000010001111001111100101010121112212222122111221211121121122211112112222121221122112211122122111222111111111111111111", "positions_angstrom": [[7.812, 2.644, 10.022], [5.072, 6.774, 6.724], [6.243, 5.153, 9.248], [8.069, 4.362, 11.988], [1.085, 8.272, 12.199], [7.881, 7.636, 6.387], [1.552, 8.604, 6.73], [5.999, 0.539, 15.014], [4.67, 5.327, 9.772], [4.148, 9.952, 6.562], [8.167, 0.143, 11.946], [5.067, 6.808, 10.448], [2.979, 3.093, 6.632], [3.406, 2.341, 12.45], [3.766, 5.393, 8.454], [9.77, 1.144, 8.819], [4.413, 2.364, 6.863], [5.723, 9.972, 13.861], [8.202, 1.289, 9.223], [4.04, 4.291, 10.795], [1.189, 4.68, 8.213], [5.832, 3.13, 6.555], [1.797, 0.276, 12.349], [2.469, 7.542, 7.594], [9.342, 5.638, 5.666], [0.951, 6.698, 11.819], [3.343, 0.747, 12.108], [9.357, 4.074, 6.113], [6.7, 7.83, 8.579], [0.802, 9.751, 7.593], [1.103, 6.524, 10.184], [0.252, 5.694, 9.074], [4.373, 0.968, 6.015], [9.897, 6.681, 8.074], [2.63, 5.498, 6.131], [9.896, 6.254, 12.172], [3.447, 0.871, 9.016], [9.652, 10.07, 12.284], [0.651, 9.849, 10.157], [5.899, 2.876, 11.898], [1.935, 5.837, 12.704], [7.42, 2.819, 6.835], [1.883, 1.278, 8.833], [8.751, 6.909, 19.099], [0.444, 3.66, 6.025], [4.423, 2.023, 8.451], [1.805, 4.212, 6.757], [0.62, 0.262, 8.832], [7.014, 9.847, 12.75], [3.784, 10.035, 8.155], [9.432, 7.019, 6.534], [6.34, 7.835, 7.001], [4.378, 10.426, 13.012], [9.66, 4.862, 9.942], [6.559, 6.706, 9.728], [2.383, 9.42, 16.77], [8.34, 2.939, 5.427], [7.462, 1.465, 7.768], [5.542, 8.455, 14.372], [3.756, 0.55, 10.555], [4.456, 3.574, 12.203], [8.87, 5.512, 11.182], [2.516, 10.713, 17.698], [3.541, 6.37, 7.179], [8.438, 3.956, 7.511], [7.877, 0.098, 10.308], [2.795, 9.296, 5.857], [7.465, 2.908, 11.579], [5.598, 9.187, 6.437], [7.852, 6.706, 10.686], [0.24, 7.899, 5.99], [0.665, 9.762, 11.766], [7.442, 3.427, 22.61], [7.42, 8.835, 17.018], [2.343, 6.812, 20.393], [8.624, 8.746, 20.971], [7.442, 10.428, 22.611], [3.603, 1.674, 23.107], [8.752, 3.382, 19.077], [0.938, 6.922, 24.202], [7.486, 1.676, 24.567], [9.97, 6.924, 22.808], [9.969, 3.424, 22.81], [7.236, 3.44, 20.449], [2.233, 5.173, 24.578], [0.938, 3.422, 24.203], [6.285, 8.615, 20.005], [3.358, 3.625, 18.947], [6.072, 1.673, 20.732], [7.485, 5.175, 24.565], [6.193, 3.422, 24.197], [1.101, 0.575, 18.454], [8.856, 5.174, 23.095], [9.918, 5.12, 19.246], [2.065, 3.519, 20.562], [7.254, 10.486, 20.381], [-0.208, 1.673, 24.623], [1.037, 8.644, 19.845], [10.028, 8.202, 17.212], [5.046, 1.672, 24.628], [3.737, 6.648, 18.874], [3.384, 1.699, 20.862], [0.939, 10.422, 24.203], [-0.209, 5.174, 24.624], [2.192, 6.926, 22.621], [6.444, 6.289, 17.608], [8.261, 7.003, 16.915], [8.604, 5.143, 20.953], [4.667, 1.768, 19.194], [9.968, 10.423, 22.812], [5.961, 3.288, 18.747], [0.835, 5.209, 20.742], [4.716, 10.423, 22.815], [6.192, 6.922, 24.196], [2.233, 1.676, 24.58], [5.045, 8.672, 24.628], [2.116, 10.305, 20.543], [8.856, 1.673, 23.095], [8.607, 1.699, 20.948], [2.191, 3.428, 22.62], [7.443, 6.927, 22.61], [7.318, 6.974, 20.561], [6.157, 5.33, 20.274], [2.233, 8.675, 24.577], [3.605, 8.673, 23.106], [0.845, 1.649, 20.817], [5.063, 5.16, 18.48], [5.045, 5.173, 24.628], [7.485, 8.674, 24.565], [1.557, 3.393, 15.949], [10.041, 1.777, 19.381], [2.115, 4.557, 17.391], [-0.209, 8.672, 24.625], [4.716, 3.423, 22.815], [3.465, 10.347, 19.034], [6.193, 10.422, 24.197], [8.856, 8.673, 23.095], [1.242, 6.2, 18.547], [0.778, 3.482, 18.807], [3.233, 8.64, 21.049], [4.717, 6.922, 22.814], [3.603, 5.172, 23.107], [2.191, 10.429, 22.621], [3.352, 5.14, 21.043], [8.282, 6.608, 14.992], [3.38, 6.413, 14.268], [1.661, 6.14, 15.903], [8.177, 1.711, 12.407], [6.799, 6.894, 13.475], [3.751, 2.687, 15.341], [3.468, 1.456, 17.255], [8.862, 10.606, 19.023], [-0.192, 4.836, 15.066], [4.025, 4.643, 16.689], [5.243, 8.644, 17.888], [7.572, 0.49, 16.669], [1.376, 7.702, 17.143], [9.698, 8.772, 19.157], [4.522, 4.542, 13.464], [9.578, 5.319, 17.153], [6.137, 0.418, 18.541]]}, "run_times": ["melt and quench of 2 cells with the learned potential PET-MAD, 64 runs (161 atoms): 2,574 to 8,389 s each on 4 vCPUs (AMD EPYC, Intel Xeon).", "r²SCAN relaxation, 128 runs (161 atoms): 114 to 1,259 s each on 16 vCPUs (AMD EPYC, Intel Xeon).", "HSE06 single point, 4 runs (161 atoms): 429 to 962 s each on 16 vCPUs (AMD EPYC, Intel Xeon)."]}